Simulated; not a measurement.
{"formula": "Sr2CaAu", "space_group": "Pnma", "property": "Mössbauer parameters", "of": {"nucleus": "197Au"}, "method": {"name": "r²SCAN", "program": "dft", "known_error": "Those of linear gold(I) were 11 to 38% too small, and those of square-planar gold(III) up to 1.9 mm/s off, most of all where the measured one is near zero."}, "notes": ["Spin–orbit coupling is left out, which can move the gradients at and beside Au. In our tests it moved some heavy elements' by next to nothing, and Bi's in Bi₂Se₃ by over half.", "The line was fitted to shifts from −1.47 to +2.45 mm/s, so one outside that range may be further off."], "structure": {"cell": {"a": 8.002, "b": 10.584, "c": 7.261}, "sites": [["Sr", "8d", 0.1733, 0.0688, 0.173], ["Ca", "4c", 0.0455, 0.25, 0.6619], ["Au", "4c", 0.3736, 0.25, 0.4707]], "relaxed_in": "r²SCAN", "starting_structure": "a calculated one from the Alexandria database"}, "values": {"sites": {"Au": {"isomer_shift_mm_per_s": null, "quadrupole_splitting_mm_per_s": -1.52, "Vzz_1e21_V_per_m2": -13.1, "asymmetry": 0.76, "Vzz_axis": "along b"}}}, "ground_state": {"method": "r²SCAN", "program": "dft", "energy_above_hull_meV_per_atom": null, "magnetic_order": null}, "notes_on_the_results": {"notes": ["The parameters are for atoms at rest. Velocities are for the γ ray of 77.3 keV. The splitting has the sign of eQVzz, for the ground level's tabulated quadrupole moment Q of +547 mb (Stone, IAEA, INDC(NDS)-0833, 2021).", "At Au the isomer shift comes out as +7.08 mm/s.", "By Löwdin's projections in the DFT code, Au's d orbitals hold 9.68 electrons, and dxy + dx²−y² − (dxz + dyz)/2 − dz² is −0.01, with z along the axis of Vzz. These counts move charge from anions to cations, so they compare only between sites with like neighbours, and to about 0.03 electron. A positive imbalance makes Vzz more positive, but uneven p orbitals, which aren't counted, often outweigh it.", "The isomer shift is against a source in Pt, from the density at the nucleus by a straight line that is fitted to the measured shifts of 12 sites. It misses those by nearly a fifth of their range, so the shift isn't given as a value.", "The remaining notes are on the crystal's structure and ground state.", "We don't give the energy above the hull, which is in doubt."]}, "run_times": {"this_property": ["r²SCAN single point with electric field gradients (16 atoms, 288 k-points): 3.2 min on 4 vCPUs (Intel Xeon).", "r²SCAN single point with electric field gradients on a coarser k-mesh as a check (16 atoms, 144 k-points): 46 s on 4 vCPUs (Intel Xeon).", "r²SCAN single point (16 atoms, 144 k-points): 21 s on 16 vCPUs (AMD EPYC).", "Together these used 21 vCPU-minutes."]}}